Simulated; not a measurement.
{"formula": "Ba2GaSbO6", "space_group": "Fm-3m", "property": "refractive index and optical absorption", "method": {"name": "r²SCAN by independent particles, moved to HSE06's gap, without excitons, local fields, phonons or spin–orbit coupling", "program": "dft", "known_error": "In our tests on 54 crystals with direct gaps over 1.2 eV, it missed the refractive index measured below the gap by 3% on average, while Abbe numbers were about a quarter too high, and absorption near the edge was often only half the measured."}, "notes": ["If p, d or f levels of Sb form a band edge, spin–orbit coupling mixes them, which can brighten a weak or forbidden transition, though not one that parity forbids.", "The onsets share the error of HSE06's gap. In our tests on 31 oxides and halides of Zn, Cd, Ga, In, Ge, Sn or Sb, HSE06's gap was nearly always narrower than the measured one, by 0.55 eV on average.", "The remaining notes are on the crystal's structure and ground state.", "The gap in r²SCAN is typically 20 to 30% too narrow, by our tests."], "caution": "Some of these results are doubtful; see the notes after them.", "structure": {"cell": {"a": 8.059}, "sites": [["Ba", "8c", 0.25, 0.25, 0.25], ["Ga", "4a", 0, 0, 0], ["Sb", "4b", 0.5, 0.5, 0.5], ["O", "24e", 0.2513, 0, 0]], "relaxed_in": "r²SCAN", "starting_structure": "a calculated one from the Alexandria database"}, "values": {"refractive_index_at_long_wavelengths": 2.04, "electronic_permittivity": 4.17, "refractive_index_at_589_nm": 2.12, "abbe_number": null, "onset_of_direct_absorption_at_1_per_μm_eV": 2.55, "onset_above_band_gap_eV": 0.41, "onset_of_direct_absorption_at_10_per_μm_eV": 5.43, "direct_absorption_at_589_nm_per_μm": 0, "efficiency_of_an_ideal_solar_cell_0.5_μm_thick_by_direct_absorption_percent": 9.4}, "ground_state": {"method": "r²SCAN", "program": "dft", "energy_above_hull_meV_per_atom": 0, "magnetic_order": "none"}, "notes_on_the_results": {"notes": ["Every transition is moved up by 1.00 eV, which makes the least direct gap 2.14 eV, as in HSE06. That is also its band gap.", "The transition across r²SCAN's least direct gap, at Γ, is forbidden or nearly so: its Kane energy 2|p|²/m is under 0.01 eV. The first transition at that point whose mean Kane energy is 1 eV or more lies 0.40 eV higher.", "Direct absorption that is under 1 per μm, but can still matter in a thick piece, begins at the least direct gap of 2.14 eV.", "Up to 9 eV, the mean ε₂, smoothed, has a peak of 0.91 at 6.0 eV.", "The index rises by 0.1591 from 656 to 486 nm, for an Abbe number of 7.0, which doesn't count, since the crystal absorbs at or near those wavelengths.", "Sunlight (AM1.5G) offers 11.7 mA/cm² above the band gap of 2.14 eV, of which a film 500 nm thick on a mirror, with no reflection at its front, absorbs 5.6. With only the radiative loss of a perfect absorber with that gap, a film's efficiency would be 9.4%."]}, "run_times": {"this_property": ["HSE06 single point with band energies (10 atoms, 5×5×5 k-mesh, bands at 3 k-points): 21 s on 16 vCPUs (AMD EPYC).", "r²SCAN single point with independent-particle optics, 2 runs (10 atoms, 5×5×5 k-mesh): 5 s (1 k-point for the optics, 24 empty bands) and 95 s (40 empty bands) on 4 vCPUs (AMD EPYC).", "Together these used 12 vCPU-minutes."]}}